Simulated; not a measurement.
{"title": "Selective deposition: a molecule's loss from a full layer of benzotriazole on amorphous SiO₂ with 4.1 OH per nm², by heat", "notation": "A star marks what is bound to the surface. Where an atom or a bond is called the face's, it may be the layer's.", "scope": "Only a few sorts of loss were searched, and “the by-product” is whatever leaves the layer. The molecule's going back as it came isn't among them. A step that takes a proton of the face's was tried only for a molecule with one nearby. What leaves may be another tautomer than the inhibitor's.", "series": [{"series": "Selective deposition: a molecule's loss from a layer of benzotriazole on each surface, by heat", "what_changes": "the surface"}, {"series": "Selective deposition: a molecule's loss from a layer of each inhibitor on amorphous SiO₂ with 4.1 OH per nm², by heat", "what_changes": "the inhibitor"}], "method": {"slab": "The slab was cut from a glass that the learned potential PET-MAD-S 1.6 quenched from the melt, and that r²SCAN+rVV10 relaxed to zero stress. Its lower part is held, and the cut bonds there are capped with H or OH. That potential chose which silanols to condense, and annealed the top, and r²SCAN+rVV10 then chose among several forms. It carries a layer of C₆H₄N₃ from benzotriazole, held by N–Si bonds, in place of some of the face's OH (benzotriazole + OH* → C₆H₄N₃* + H₂O), with 3 in the cell, or 2.1 per nm². Learned potentials proposed that packing, and it's full by our own criterion. For each sort of loss up to three molecules were tried, from the half that the potential finds better held (or the nearest pairs, for a disulfide), and the easiest is given. A weaker one may go sooner, and the last ones later. For this record DFT relaxed all but the 34 held atoms of the slab's 134 (Si₂₉C₁₈H₂₁N₉O₅₇), in a periodic cell of 12.05 by 12.04 Å at 91° (1.45 nm²) that is 30 Å high.", "dft": "Plane-wave PAW DFT, with a cutoff of 540 eV (around which the plane waves fade out), the Γ point alone, Gaussian smearing of 0.01 eV and a dipole correction. Each gas is one molecule in a box, at the same cutoff. Structures were converged on r²SCAN+rVV10's own forces, to 0.03 eV/Å unless a doubt says otherwise, by our optimiser, in which a learned potential only chooses the next point. Each energy is then a single point with a search for lower electronic states, magnetic ones included. The values in HSE06-D3(BJ), optB88-vdW, rev-vdW-DF2 and ωB97M-V are such single points on r²SCAN+rVV10's structures, and not those methods' own minima or saddles.", "search_for_reactions": "The sorts of reaction were chosen by rule, from the molecule's groups and the face's sites. Each was searched with the potential PET-MAD (PET-MAD-S 1.6, learned from r²SCAN without spin), with D3(BJ) added, from many conformers at a few sites of each kind, by climbing from half-made bonds and by driving them. DFT followed the likeliest paths of the likeliest sorts, going by their tops and by how firmly their products are held. A product is its own path's, and a lower one may lie at another site. A saddle has a negative curvature in DFT, and was followed down on both sides. No barrier was searched for between the layer and a path's own start. A lower path, or another reaction altogether, may exist.", "warnings": "The optimiser's points go through the program's interface for dynamics, which can warn of a trajectory's energy whenever the search jumps to an unrelated structure. A real change of electronic state at a given structure shows against its single point, and is then listed as a doubt.", "states": "All of these are r²SCAN+rVV10's, unless a key names another method. An atom's number is its place in the cell, and a bonded neighbour is any atom within about 1.3 times the sum of the covalent radii, which at a saddle can be a mere contact. Energies count from the surface before the step, with any arriving gas far away. An imaginary wavenumber is from DFT's curvature along a direction that the optimiser's model gave, so its size is a lower limit. A slab's gap and edges are those of the whole thin slab at its k-points, surface states and underside included, so they aren't the material's own. Where a molecule has no bound empty level, its LUMO is a state of its box. The dipole is the whole cell's, and is positive where its positive end is on top. Lists of vibrations hold the other atoms still, and so can give a smaller imaginary one. Positions are those of the molecule and the atoms that hold it, with the vacuum along +z."}, "known_errors": ["This method's transition states missed our check against measurements: r²SCAN+rVV10 put 18 of 19, mostly of small molecules on silicon and metals, lower against the gas than experiments do, and was off by 0.38 eV on average (76% of their mean size, or 3.7 decades in a rate at 250 °C), and rev-vdW-DF2 by 0.30 eV (59%). A second check judged r²SCAN+rVV10's mean errors by pass marks that we fixed beforehand. Its measurements are mostly of small molecules, and its desorptions mostly of weakly bound ones, near 200 K. The 55 free-energy barriers to desorption from metals were 22% off, mostly too high, which passes, but is no better than guessing one value for all (rev-vdW-DF2 was 30% off, mostly too low, and misses). Without Au and Ag r²SCAN+rVV10's error is 32%, which would miss. The 31 on bare oxides and graphite were 18% off, which passes (rev-vdW-DF2 was 29% off, and misses). The 20 prefactors of desorption were 1.5 decades off, mostly too high, which only just passes, but is no better than guessing one value for all. The 16 free-energy barriers to a first reaction on metals were 26% off, mostly too low, which misses (rev-vdW-DF2 was 26% off, mostly too low, and misses). The 14 free-energy barriers to a layer's decomposition on metals were 51% off, mostly too high, which misses, and is no better than guessing one value for all (rev-vdW-DF2 was 50% off, and misses). The worst was four times too high, in a perfect layer that left its fragments no free site, and 3 more layers gave no value. The 10 chances that a precursor reacts at a collision were 4.2 decades off, too high in 8, which misses, and is no better than guessing one value for all (rev-vdW-DF2 was 4.0 decades off, too high in 8, and misses). About half of those references are our estimates from the dose that saturates a face, whereas the calculation is for its best site. The 12 chances that H₂ or CH₄ reacts at a collision with a metal were 1.6 decades off, too high in 12, which passes (rev-vdW-DF2 was 1.0 decades off, too high in 10, and passes). The 43 full layers' densities were 27% off, which misses. On metals the outcome was right for 42 of 43 molecules that react on heating, and 18 of 27 that leave whole, which misses. Another 5 of its slowest cases hadn't ended. No rate was checked for a precursor of Mo, Ru or Hf, on a native oxide, or for any precursor on a layer.", "Outside the rates, energies are electronic ones, extrapolated to no smearing, with no zero-point, thermal or entropy terms and no spin–orbit coupling. They hold for this slab and coverage, and the slab's size wasn't varied for this case.", "The layer is one small, perfect patch, and its neighbours' rearranging adds noise to every energy. A molecule beside a gap, a step or an earlier loss may go much sooner. One that has made further bonds to the face or to its neighbours, which this layer leaves out, may go much later.", "These are calculated steps on ideal slabs, and no forecast of whether or where a film grows, even where the methods agree. A rule that we built on such steps called 22 of 50 published cases of selective deposition rightly (44%), where always saying “no selectivity” gets 25.", "The SiO₂ slab isn't in its lowest form. The values here count from the slab as it was prepared, unless they say otherwise."], "doubts": ["This is one patch of 1.5 nm² of one glass, whose sites differ from each other and from other patches'. It has strained small rings, and hollows about 5 Å deep.", "Some of these results are doubtful; see the notes after them."], "reactions": [{"sort": "leaving with a proton of the face's", "equation": "C₆H₄N₃* + H* → benzotriazole", "reacting_bonds": {"where_the_path's_search_began": "with the proton of an OH bonded to one Si, for the second molecule that was tried", "bonds_to_form": ["H95–N113", "O94–Si72"], "bonds_to_break": ["O94–H95", "N114–Si72"]}, "outcome": "One saddle was found on the path.", "doubts": ["Some of these results are doubtful; see the notes after them."], "values": [{"quantity": "energy of the highest saddle, from the surface before it", "eV": {"r²SCAN+rVV10": 1.81, "HSE06-D3(BJ)": 1.97, "optB88-vdW": 1.8, "rev-vdW-DF2": 1.76, "ωB97M-V": 1.84}, "agreement": "The slab's 5 methods with dispersion agree on the sign, and span 0.21 eV, or 12% of r²SCAN+rVV10's value."}, {"quantity": "reaction energy with all the products on the surface, from the surface before it", "eV": {"r²SCAN+rVV10": 1.84, "HSE06-D3(BJ)": 1.94, "optB88-vdW": 1.77, "rev-vdW-DF2": 1.77, "ωB97M-V": 1.64}, "agreement": "The slab's 5 methods with dispersion agree on the sign, and span 0.30 eV, or 16% of r²SCAN+rVV10's value."}, {"quantity": "reaction energy with the by-product in the gas, from the surface before it", "eV": {"r²SCAN+rVV10": 2.76, "HSE06-D3(BJ)": 2.94, "optB88-vdW": 2.88, "rev-vdW-DF2": 2.63, "ωB97M-V": 2.63}, "agreement": "The slab's 5 methods with dispersion agree on the sign, and span 0.31 eV, or 11% of r²SCAN+rVV10's value."}, {"quantity": "desorption energy of the by-product, which includes the surface's relaxation afterwards, with no barrier searched for", "eV": {"r²SCAN+rVV10": 0.92, "HSE06-D3(BJ)": 1.0, "optB88-vdW": 1.11, "rev-vdW-DF2": 0.86, "ωB97M-V": 0.99}, "agreement": "The slab's 5 methods with dispersion agree on the sign, and span 0.25 eV, or 27% of r²SCAN+rVV10's value."}], "notes": ["Where two minima follow each other on the path, the saddle between them wasn't located. They can differ in conformation or in bonding."], "states": [{"state": "the path's start", "is": "a minimum", "energy_eV": 0.33, "lengths_Å": {"H95–N113": 1.76, "O94–Si72": 3.9, "O94–H95": 0.99, "N114–Si72": 1.78}}, {"state": "the saddle", "is": "a saddle", "energy_eV": 1.81, "lengths_Å": {"H95–N113": 1.19, "O94–Si72": 2.2, "O94–H95": 1.27, "N114–Si72": 1.87}, "angles_deg": {"O94–H95–N113": 143, "H95–O94–Si72": 93, "N114–Si72–O94": 76}, "imaginary_wavenumber_per_cm": 638, "bonded_neighbours_Å": {"Si72": "O92 1.64, O60 1.65, O70 1.68, O94 2.20, N114 1.87", "O94": "Si74 1.62, Si72 2.20", "H95": "N113 1.19", "N113": "H95 1.19, N114 1.34, C112 1.34", "N114": "N115 1.31, N113 1.34, Si72 1.87"}, "bader_charges_e": {"Si72": 3.3, "O94": -1.53, "H95": 0.6, "N113": -0.8, "N114": -0.49}, "gap_eV": {"r²SCAN+rVV10": 3.02, "HSE06-D3(BJ)": 3.76}, "dipole_e_Å": 0.01}, {"state": "intermediate 1", "is": "a minimum", "energy_eV": 1.44, "lengths_Å": {"H95–N113": 1.01, "O94–Si72": 1.77, "O94–H95": 2.06, "N114–Si72": 1.99}}, {"state": "the path's end", "is": "a minimum", "energy_eV": 1.84, "lengths_Å": {"H95–N113": 1.01, "O94–Si72": 1.69, "O94–H95": 2.51, "N114–Si72": 3.09}, "bonded_neighbours_Å": {"Si72": "O92 1.62, O60 1.63, O70 1.67, O94 1.69", "O94": "Si74 1.68, Si72 1.69", "H95": "N113 1.01", "N113": "H95 1.01, N114 1.34, C112 1.36", "N114": "N115 1.30, N113 1.34"}, "bader_charges_e": {"Si72": 3.34, "O94": -1.66, "H95": 0.47, "N113": -0.83, "N114": -0.06}, "gap_eV": {"r²SCAN+rVV10": 3.39, "HSE06-D3(BJ)": 4.11}, "dipole_e_Å": 0.06}, {"state": "the surface after the step", "is": "a minimum", "lengths_Å": {"O94–Si72": 1.67}, "bonded_neighbours_Å": {"Si72": "O92 1.61, O60 1.64, O94 1.67, O70 1.67", "O94": "Si72 1.67, Si74 1.67"}, "bader_charges_e": {"Si72": 3.34, "O94": -1.65}, "gap_eV": {"r²SCAN+rVV10": 3.31, "HSE06-D3(BJ)": 4.03}, "band_edges_from_the_vacuum_eV": {"r²SCAN+rVV10": {"highest_filled": -5.79, "lowest_empty": -2.48}, "HSE06-D3(BJ)": {"highest_filled": -6.16, "lowest_empty": -2.13}}, "dipole_e_Å": -0.23}, {"state": "the leaving gas", "is": "a molecule of C₆H₅N₃", "lengths_Å": {"H95–N113": 1.01}, "bonded_neighbours_Å": {"H95": "N113 1.01", "N113": "H95 1.01, C112 1.36, N114 1.36", "N114": "N115 1.29, N113 1.36"}, "bader_charges_e": {"H95": 0.45, "N113": -0.84, "N114": -0.05}, "homo_lumo_gap_eV": {"r²SCAN+rVV10": 4.18, "HSE06-D3(BJ)": 4.96}}], "vibrations_at_its_top": {"method": "r²SCAN+rVV10, harmonic, with imaginary wavenumbers written as negative", "moving_atoms": "C6H5N3OSi", "zero_point_energy_less_the_reactants_eV": -0.11, "wavenumbers_per_cm": [3212, 3209, 3182, 3168, 1918, 1651, 1602, 1535, 1472, 1435, 1396, 1330, 1299, 1265, 1232, 1172, 1152, 1116, 1073, 1015, 1013, 978, 952, 875, 851, 805, 786, 772, 703, 689, 644, 608, 600, 580, 522, 473, 450, 391, 305, 288, 273, 196, 177, 127, 91, 71, 52, -605]}, "positions_Å": {"the saddle": "O60 7.93 5.86 13.11; O70 9.67 6.67 14.94; Si72 8.58 5.45 14.57; Si74 7.48 2.32 14.69; O92 9.61 4.21 14.26; O94 7.55 3.73 15.49; H95 6.53 4.42 15.80; C109 4.01 8.67 17.39; C110 3.34 7.42 17.34; C111 3.95 6.28 16.88; C112 5.27 6.42 16.44; N113 6.15 5.55 15.93; N114 7.26 6.24 15.64; N115 7.17 7.52 15.91; C116 5.94 7.68 16.44; C117 5.31 8.82 16.95; H118 3.47 9.53 17.76; H119 2.31 7.37 17.66; H120 3.41 5.35 16.81; H121 5.82 9.78 16.96", "the surface after the step": "O60 7.95 5.87 13.18; O70 9.67 6.33 15.10; Si72 8.81 5.11 14.34; Si74 7.56 2.47 14.62; O92 10.00 4.20 13.73; O94 7.92 4.00 15.20"}, "notes_on_the_results": {"doubts": ["N114–Si72 parted between intermediate 1 and the path's end, where no saddle was located, so the saddles given are those of other parts of the step."]}}], "rates": {"about": "Rates are by transition-state theory, from each named method's energies on r²SCAN+rVV10's structures, with a value for each temperature. The spread is the range of the methods' logarithms. rev-vdW-DF2 and optB88-vdW are close kin, so their agreement shows little. Gases are ideal, with their translation, rigid rotation, symmetry number and spin. Calculated vibrations are r²SCAN+rVV10's harmonic ones, of the whole molecule and of the surface's light atoms that it engages. A small imaginary one counts as real, and any under 50 cm⁻¹ is raised to that. Every site is taken to cover 0.2 nm², to match the calculated one, to ignore its neighbours and to trap each molecule that strikes it while it's empty. Desorption follows from that by detailed balance. “At once” marks a constant over kT/h, about 10¹³ s⁻¹, where this theory fails and no spread is given. A reaction's rate is how fast an unreacted site is converted for good, if that were its only reaction. A layer's group that leaves as a molecule counts as lost only once it's in the gas. Tunnelling, other conformers and a weakly bound molecule's free gliding are left out, so the spread isn't the whole error. These are single steps on an ideal face, and not rates of growth.", "celsius": [150, 250, 350, 450], "reactions": [{"equation": "C₆H₄N₃* + H* → benzotriazole", "vibrations": "calculated", "over_its_transition_state": {"log10_prefactor_per_second_at_250_C": 12.8, "arrhenius_activation_energy_eV_at_250_C": {"r²SCAN+rVV10": 1.72, "rev-vdW-DF2": 1.67, "optB88-vdW": 1.71, "HSE06-D3(BJ)": 1.88, "ωB97M-V": 1.75}, "log10_rate_constant_per_second": {"r²SCAN+rVV10": [-7.7, -3.8, -1.1, 0.8], "rev-vdW-DF2": [-7.0, -3.2, -0.7, 1.2], "optB88-vdW": [-7.5, -3.6, -1.0, 0.9], "HSE06-D3(BJ)": [-9.5, -5.2, -2.3, -0.2], "ωB97M-V": [-7.9, -4.0, -1.3, 0.7], "spread": [2.5, 2.0, 1.6, 1.4]}}, "log10_reverse_rate_constant_per_second": {"r²SCAN+rVV10": ["at once", "at once", 13.0, 12.9], "rev-vdW-DF2": ["at once", "at once", 12.9, 12.8], "optB88-vdW": [12.8, 12.7, 12.5, 12.5], "HSE06-D3(BJ)": [12.8, 12.7, 12.6, 12.5], "ωB97M-V": [10.9, 11.1, 11.2, 11.3], "spread": [null, null, 1.8, 1.6]}, "desorption_of_its_by_product": {"log10_prefactor_per_second_at_250_C": 17.2, "arrhenius_activation_energy_eV_at_250_C": {"r²SCAN+rVV10": 0.8, "rev-vdW-DF2": 0.74, "optB88-vdW": 0.99, "HSE06-D3(BJ)": 0.89, "ωB97M-V": 0.87}, "log10_rate_constant_per_second": {"r²SCAN+rVV10": [7.6, 9.4, 10.7, 11.5], "rev-vdW-DF2": [8.3, 10.0, 11.2, 12.0], "optB88-vdW": [5.3, 7.6, 9.1, 10.2], "HSE06-D3(BJ)": [6.6, 8.6, 10.0, 11.0], "ωB97M-V": [6.7, 8.8, 10.1, 11.0], "spread": [3.0, 2.4, 2.1, 1.8]}}, "log10_rate_per_site_per_second": {"r²SCAN+rVV10": [-13.6, -7.5, -3.4, -0.5], "rev-vdW-DF2": [-12.1, -6.3, -2.4, 0.3], "optB88-vdW": [-15.0, -8.6, -4.4, -1.3], "HSE06-D3(BJ)": [-15.7, -9.3, -4.9, -1.8], "ωB97M-V": [-12.1, -6.3, -2.4, 0.2], "spread": [3.6, 3.0, 2.5, 2.1]}}]}, "notes_on_the_results": {"doubts": ["The layer is crowded, in that its weakest molecule gains 0.4 eV less than a lone one in r²SCAN+rVV10. Any one molecule's loss can relieve that, so a fast loss may only thin the layer."]}, "run_times": ["r²SCAN+rVV10 relaxation, with the learned potential PET-MAD choosing the steps, 3 runs (120 to 134 atoms): 62 to 122 s each on 16 vCPUs (AMD EPYC).", "r²SCAN+rVV10 single point, with a search for lower electronic states, 7 runs (120 to 134 atoms): 94 to 168 s each on 16 vCPUs (AMD EPYC).", "search for the step's paths with the learned potential PET-MAD and D3(BJ) (134 atoms): 4,914 s on 32 vCPUs (AMD EPYC).", "r²SCAN+rVV10 search for saddles and their ends in the DFT code, with the learned potential PET-MAD choosing the steps (134 atoms): 1,575 s on 16 vCPUs (AMD EPYC).", "r²SCAN+rVV10 relaxation of a molecule in the DFT code, with the learned potential PET-MAD choosing the steps (14 atoms): 63 s on 8 vCPUs (Intel Xeon).", "r²SCAN+rVV10 single point of a molecule in the DFT code, with a search for lower electronic states (14 atoms): 73 s on 8 vCPUs (AMD EPYC).", "rev-vdW-DF2 single point of a molecule in the DFT code, with a search for lower electronic states (14 atoms): 46 s on 8 vCPUs (AMD EPYC).", "optB88-vdW single point of a molecule in the DFT code, with a search for lower electronic states (14 atoms): 42 s on 8 vCPUs (AMD EPYC).", "HSE06-D3(BJ) single point of a molecule in the DFT code, with a search for lower electronic states (14 atoms): 58 s on 8 vCPUs (AMD EPYC).", "ωB97M-V single point of a molecule in the DFT code, with a search for lower electronic states (14 atoms): 167 s on 8 vCPUs (AMD EPYC).", "rev-vdW-DF2 single point, with a search for lower electronic states (134 atoms): 71 s on 16 vCPUs (AMD EPYC).", "optB88-vdW single point, with a search for lower electronic states (134 atoms): 78 s on 16 vCPUs (AMD EPYC).", "HSE06-D3(BJ) single point, with a search for lower electronic states (134 atoms): 15 s on one H200.", "ωB97M-V single point, with a search for lower electronic states (134 atoms): 41 s on one H200.", "rev-vdW-DF2 single points on 3 structures in the DFT code, with a search for lower electronic states (134 atoms): 178 s on 16 vCPUs (AMD EPYC).", "optB88-vdW single points on 3 structures in the DFT code, with a search for lower electronic states (134 atoms): 252 s on 16 vCPUs (Intel Xeon).", "HSE06-D3(BJ) single points on 3 structures in the DFT code, with a search for lower electronic states (134 atoms): 52 s on one H200.", "ωB97M-V single points on 3 structures in the DFT code, with a search for lower electronic states (134 atoms): 127 s on one H200.", "r²SCAN+rVV10 force constants by finite differences in the DFT code, 9 runs (120 to 134 atoms): 176 to 834 s each on 16 vCPUs (AMD EPYC, Intel Xeon).", "r²SCAN+rVV10 force constants by finite differences in the DFT code (14 atoms): 393 s on 8 vCPUs (AMD EPYC)."]}